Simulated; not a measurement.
{"formula": "LaV3O9", "space_group": "P2_1/m", "property": "point defect", "of": {"defect": "V vacancy", "site": ["V", "2e", 0.7358, 0.25, 0.3487]}, "method": {"name": "HSE06 supercell at one k-point, with the atoms held where r²SCAN left them after a search in PBEsol, and corrected for its size", "program": "VASP 6.6.1, with our DFT code for the band gap and the permittivities, and pydefect 0.10.1 for the correction", "known_error": "This sort of defect wasn't checked systematically, but donors' levels deeper than 0.1 eV were 0.3 eV from measured ones on average, and anion vacancies' 0.5 eV."}, "notes": ["Each charge's spin was chosen at a k-point that splits degenerate levels, and in PBEsol unless another came close there, so a higher one may be the true one. Only the nearest neighbours are listed, so longer bonds may be left out.", "In such a compound of V, HSE06's gap may be too wide as well as too narrow, and the levels' depths err with it.", "The remaining notes are on the crystal's structure and ground state.", "In our tests on thirteen oxides of pentavalent V, the gap in r²SCAN was from 13% narrower than the measured one to 30% wider, and more often wider."], "caution": "Some of these results are doubtful; see the notes after them.", "values": {"host_band_gap_eV": 4.2, "stable_charges": null, "transition_levels": [{"charges": "+1/0", "above_valence_band_eV": 1.49, "below_conduction_band_eV": 2.71}, {"charges": "0/-1", "above_valence_band_eV": 2.03, "below_conduction_band_eV": 2.17}, {"charges": "-1/-2", "above_valence_band_eV": 2.65, "below_conduction_band_eV": 1.55}, {"charges": "-2/-5", "above_valence_band_eV": null, "below_conduction_band_eV": null}]}, "structure": {"cell": {"a": 4.974, "b": 9.489, "c": 7.44, "beta": 100.25}, "sites": [["La", "2e", 0.0784, 0.25, 0.0009], ["V", "2e", 0.7358, 0.25, 0.3487], ["V", "4f", 0.4441, 0.5725, 0.3011], ["O", "2e", 0.0654, 0.25, 0.3532], ["O", "2e", 0.6141, 0.25, 0.125], ["O", "2e", 0.7165, 0.25, 0.723], ["O", "4f", 0.2227, 0.0089, 0.1442], ["O", "4f", 0.2817, 0.1096, 0.7815], ["O", "4f", 0.3883, 0.5926, 0.5598]], "relaxed_in": "r²SCAN", "starting_structure": "a calculated one from the Materials Project"}, "ground_state": {"method": "r²SCAN", "program": "our DFT code", "energy_above_hull_meV_per_atom": 15, "magnetic_order": "none"}, "notes_on_the_results": {"notes": ["Charges from +1 to −5 were calculated, in a supercell of 78 atoms whose images lie 9.5 Å apart. There, at one mean-value k-point, away from Γ, VASP relaxed 57 defect structures with PBEsol, and then, with r²SCAN, the best at each charge that the defect held. A relaxation stops, often at its first step in the second functional, once it is predicted to gain under 4 meV more in the first or 8 meV in the second, and that gain is counted. One that runs out of steps may have up to 50 meV left. The size correction (after Kumagai and Oba) uses a static permittivity of 10 to 20 by axis. Of two sites it is on the one that is lowest at a charge of −5, by 1.05 eV in PBEsol. Its other charges were started only there, and on another site its levels may differ.", "VASP then ran HSE06 on seven of the defect's structures and on the perfect cell, with the atoms held. Those are the states that were stable in r²SCAN or might become so, and the hybrid hasn't tested any other charge. The valence-band top is the perfect cell's highest level, moved by r²SCAN's step from its k-point to the true top, and the gap of 4.2 eV is HSE06's by our DFT code.", "The study in r²SCAN has these doubts. The closed shell at a charge of −3 came out unstable beside a stable open one, from whose structure it wasn't started. So a lower form or spin of it may have been missed, and its energy and levels aren't settled. The hybrid ran only on its structures, so a level beside a charge of −3 isn't settled here either.", "As the Fermi level rises through the gap, the defect's charge seems to go from +1 to 0, then −1, then −2, then −5. (+1/0) lies 1.49 eV above the valence-band top and 2.71 eV below the conduction-band bottom. (0/−1) lies 2.03 eV above the valence-band top and 2.17 eV below the conduction-band bottom. (−1/−2) lies 2.65 eV above the valence-band top and 1.55 eV below the conduction-band bottom. (−2/−5) isn't settled, and came out 3.68 eV above the valence-band top and 0.52 eV below the conduction-band bottom. It takes more than one electron at once (negative U), and there the charge −3 lies 0.50 eV higher and −4 lies 0.59 eV higher.", "Counting from the valence-band top, the study from r²SCAN's energies, in the same gap, has (+1/0) at 1.24 eV; (0/−1) at 1.82 eV; (−1/−2) at 2.60 eV; (−2/−5) at 3.46 eV. Not all of that study's levels are settled.", "At a charge of −5, one O atom nearby moves 1.2 Å away from the site, and then has 1 V at 1.78 Å and 1 La at 2.35 Å. At a charge of −2, with one unpaired electron and 96% of the atoms' spin on two O, one O atom nearby moves 1.4 Å, and then has 1 O at 1.34 Å. At a charge of −1, with two unpaired electrons and 92% of the atoms' spin on two O, one O atom nearby moves 1.3 Å towards the site, and then has 1 O at 1.25 Å. At a charge of 0, with one unpaired electron and 87% of the atoms' spin on two O, one O atom nearby moves 1.6 Å, into the empty site, and then has 2 O at 1.30 to 1.41 Å. At a charge of +1, one O atom nearby moves 1.4 Å, into the empty site, and then has 2 O at 1.40 to 1.43 Å, while one other O atom moves 1.3 Å towards the site, and 4 atoms have between them formed 3 O–O bonds of 1.40 to 1.47 Å.", "At a charge of −1, HSE06 leaves a force of 1.8 eV/Å, net of any in the perfect cell, on an atom, so that state might gain up to some tenths of an eV by relaxing.", "At a charge of −3 or above, the vacancy's holes can bond the anions around it in many ways. So further starting structures brought those anions together, or moved one towards the empty site. The most promising new structures, if any, were also relaxed in r²SCAN, and count where it finds them clearly lower. A still lower one isn't ruled out. At a charge of −5 the correction for the cell's size is 3.1 eV. It takes the charge as a point, and hasn't been tested here at so high a charge, so what rests on that state is less sure than usual."]}, "run_times": {"this_property": ["Our DFT code, r²SCAN single point (26 atoms, 24 k-points): 10 s on 4 vCPUs (AMD EPYC).", "Our DFT code, HSE06 single point with band energies (26 atoms, 24 k-points, bands at 3 k-points): 2.2 min on 16 vCPUs (AMD EPYC).", "Our DFT code, r²SCAN single point with band energies (26 atoms, 63 k-points, bands at 4 k-points): 9 s on 16 vCPUs (AMD EPYC).", "Our DFT code, r²SCAN DFPT Γ-point phonons, permittivity and Born charges with their ground state (26 atoms, 48 k-points, further k-points of its own for the field's response): 98 s on 16 vCPUs (AMD EPYC).", "pydefect, finite-size charge corrections, 69 runs: 2 to 4 s each on 4 vCPUs, summing to 2.8 min.", "Its runs, timed or not, include those on the perfect crystal, and the semilocal search for the defect's structures."]}}